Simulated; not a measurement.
{"formula": "GdNiGe", "space_group": "Pnma", "property": "orbital make-up of the electronic states", "method": {"name": "r²SCAN, with Löwdin's projections of the states", "program": "our DFT code", "known_error": "In our tests on 61 crystals, our DFT code and VASP agreed within 0.05 eV on a centre and 1 point on a share nine times in ten, but another choice of orbitals often changes a share by 10 to 60% of itself, and typically moves a centre by 0.1 eV, or by 0.3 for an early metal's d and 0.7 for a metal's p."}, "notes": ["Our DFT code projects the states on free atoms' orbitals, made orthogonal by Löwdin's method, and our own script averages over energy, so counts and shares are approximate.", "A shell's centre is the mean energy of the middle 80% of its filled states, over all its element's atoms, and its marks are the means around their 10% and 90% points. Its count includes its share of the bonds, so a formally empty shell has one too.", "r²SCAN puts Gd's filled 4f states about 3 eV too high, and its empty ones too low.", "Energies are from the Fermi level, and states are counted down to −12 eV, or −17 for Gd 5d, Ge 4s and Ge 4p. A shell may have gaps between its marks, so its centre is a mean and needn't be a level. Weight in a distant band can pull a mark far out, and the centre too.", "Densities of states are of both spins, and are converged to about 5%, except beside narrow peaks and in dips. Those at the Fermi level are averaged over about 0.1 eV, so beside a steep edge they take in its tail.", "The rest of the states lies in shells that aren't named, such as most elements' outer s, or in no orbital, as between the atoms. Most metals' empty p shells aren't projected on, so their neighbours' counts and shares take in part of that weight.", "The d shell of Gd is wide enough to take in part of the neighbours' states, so its weight in the filled states and at the Fermi level can be too high.", "These states are calculated without spin–orbit coupling, which would split Gd 4f.", "The remaining notes are on the crystal's structure and ground state.", "r²SCAN can choose the wrong magnetic order in a metal."], "caution": "The crystal's structure or ground state is in some doubt; see the notes after the results.", "values": {"filled_shells": {"Gd 5d": {"electrons_per_atom": 2.2, "centre_eV": -2.6, "lower_mark_eV": -7.5, "upper_mark_eV": -0.4}, "Gd 4f": {"electrons_per_atom": 7.1, "centre_eV": -4.92, "lower_mark_eV": -5.0, "upper_mark_eV": -4.9}, "Ni 3d": {"electrons_per_atom": 8.8, "centre_eV": -1.77, "lower_mark_eV": -2.9, "upper_mark_eV": -0.8}, "Ge 4s": {"electrons_per_atom": 1.4, "centre_eV": -8.81, "lower_mark_eV": -9.6, "upper_mark_eV": -5.8}, "Ge 4p": {"electrons_per_atom": 3.1, "centre_eV": -2.68, "lower_mark_eV": -4.6, "upper_mark_eV": -0.5}}, "states_at_the_fermi_level_per_eV_per_atom": 0.64, "mean_states_per_eV_per_atom_in_ranges_from_the_fermi_level": {"−1.5 to 0 eV": 1.03, "−0.3 to 0 eV": 0.75, "0 to 0.3 eV": 0.48, "0 to 1.5 eV": 0.47}, "shares_at_the_fermi_level_percent": {"Ni 3d": 37, "Gd 5d": 28, "Ge 4p": 26, "Gd 4f": 2, "Ge 4s": 1, "the rest": 6}, "states_at_the_fermi_level_per_eV_per_atom_of_its_element": {"Gd 5d": 0.54, "Gd 4f": 0.039, "Ni 3d": 0.71, "Ge 4s": 0.024, "Ge 4p": 0.49}}, "structure": {"cell": {"a": 7.025, "b": 4.244, "c": 7.247}, "sites": [["Gd", "4c", 0.0097, 0.25, 0.206], ["Ni", "4c", 0.3088, 0.25, 0.9178], ["Ge", "4c", 0.1954, 0.25, 0.5886]], "relaxed_in": "r²SCAN", "starting_structure": "a calculated one from the Open Quantum Materials Database"}, "ground_state": {"method": "r²SCAN", "program": "our DFT code", "energy_above_hull_meV_per_atom": 0, "magnetic_order": "antiferromagnetic"}, "notes_on_the_results": {"notes": ["Within 1.5 eV of the Fermi level the density of states, per eV and atom and averaged over about 0.1 eV, is highest (2.54) at the lower end of that range. Within 1.5 eV of the Fermi level it is lowest (0.29) at +0.40 eV.", "The remaining notes are on the crystal's structure and ground state.", "Learned potentials relaxed some other structures of this formula and put them higher, and DFT didn't calculate them, so one may still be lower."]}, "run_times": {"this_property": ["Our DFT code, r²SCAN single point with density of states (24 atoms, 5×5×5 k-mesh, 810-point k-mesh for the density of states, spin-polarised): 9.0 min on 16 vCPUs (Intel Xeon)."]}}